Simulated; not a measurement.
{"guest": "C", "face": "TiN(100)", "about": "C in place of Ti, from the face inwards. That bears on whether it gathers at the face of a growing film of TiN, or is buried in it.", "method": "Plane-wave PAW DFT in VASP 6.6.1, with its usual datasets at 450 eV. rev-vdW-DF2 made the structures, from the proposals of the learned potential PET-MAD. RPBE, BEEF-vdW and r²SCAN+rVV10 are single points on those, with all lengths scaled to each one's own lattice. The face is an ideal one, in a small cell with no other defect, and energies are electronic unless they say otherwise. The slab is Ti48N48, 10.6 Å thick with its lowest 32 atoms held, in a cell of 0.72 nm² by 24.1 Å. Its k-mesh is 3×3 for structures and 4×4 shifted for energies, which are extrapolated from a Gaussian smearing of 0.2 eV, and have a dipole correction. The slab's runs have no spin, and each state was tested for a magnet from one start in rev-vdW-DF2. Against rev-vdW-DF2's, lengths are +1.1% in RPBE, +0.6% in BEEF-vdW, +0.0% in r²SCAN+rVV10. The guest is counted from CH4 less 2 H2, in the gas, and the atom that it replaces from solid Ti, which needn't be in equilibrium with this compound.", "search": "One Ti atom was replaced in each of 3 of its planes. At each site, PET-MAD relaxed 32 starts up to 1.5 Å off the site, and DFT the lowest one or two that stayed within 2.4 Å of it and left the other atoms on theirs. Any structure in which whole planes of the film had slid was set aside, even if lower, since these values are for the unfaulted film. The guest may be lower between the atoms, on top of the face, or where a neighbour has filled the site, none of which is sought here, and nor is any barrier.", "known_errors": ["Our check against measurements, mostly quoted ones, had only lone atoms in pure metals, with no halogen and only two on a lattice site. It added the interstitials' zero-point energies. For the deepest H's energy against the enthalpy of solution in the bulk, in 14 cases (H), rev-vdW-DF2 was off by a mean 0.11 eV (24% of their mean size), and by 21% in the changes between them, which met our mark. The first figure is 42% in RPBE, 52% in BEEF-vdW and 23% in r²SCAN+rVV10. For the face's state against the deepest, beside the enthalpy of segregation, in 15 cases (C, S, Si and H), rev-vdW-DF2 was off by a mean 0.29 eV (23% of their mean size), and by 56% in the changes between them, which missed our mark. The first figure is 25% in RPBE, 25% in BEEF-vdW and 30% in r²SCAN+rVV10. Those on a lattice site were off by 0.70 eV (50%) and 0.75 eV (79%), against measurements that we had marked beforehand as weak.", "In random samples, the differences between a case's states and tops moved by a mean 0.01 eV (1% of their mean size) and at most 0.10 eV, in 174 cases, with two more k-points each way in rev-vdW-DF2. Lone atoms' formation energies then moved by a mean 0.01 eV (1% of their mean size) and at most 0.14 eV, in 171 cases. The Bader charges' grid wasn't tested.", "Our DFT code, a second code with its own datasets, differed on the energies between states and tops by a mean 0.02 eV (1% of their mean size) and at most 0.14 eV, in 122 cases, and in r²SCAN+rVV10 by a mean 0.02 eV (1% of their mean size) and at most 0.15 eV, in 122 cases. It didn't repeat the formation energies.", "On lattice sites, a larger slab moved those differences in rev-vdW-DF2 by a mean 0.11 eV (13% of their mean size) and at most 0.53 eV, in 18 cases, and the formation energies by a mean 0.09 eV (5% of their mean size) and at most 0.59 eV, in 20 cases.", "Between the atoms, a larger slab moved those differences in rev-vdW-DF2 by a mean 0.08 eV (4% of their mean size) and at most 0.37 eV, in 9 cases, and the formation energies by a mean 0.05 eV (4% of their mean size) and at most 0.20 eV, in 9 cases.", "With three times the starts, on the same potential, 1 of 119 states and 1 of 15 tops were new or over 0.05 eV lower."], "sites": [{"site_under_the_outermost_atoms_Å": 0.2, "the_guest_lies": "beside or over the vacancy, rather than in it", "formation_energy_eV": {"rev-vdW-DF2": 6.53, "RPBE": 6.12, "BEEF-vdW": 5.99, "r²SCAN+rVV10": 6.55, "range": "0.56 eV, 9% of their mean size", "signs": "agree"}, "energy_over_that_at_4.2_Å_eV": {"rev-vdW-DF2": -1.81, "RPBE": -2.07, "BEEF-vdW": -2.03, "r²SCAN+rVV10": -2.39, "range": "0.58 eV, 28% of their mean size", "signs": "agree"}, "in_rev-vdW-DF2": {"move_off_the_site_Å": 2.04, "height_over_the_clean_face's_outermost_atoms_Å": 0.01, "nearest_neighbours_Å": {"N": [1.27], "Ti": [2.08, 2.19, 2.23, 2.25]}, "bader_charge_e": -0.14, "largest_move_of_a_film_atom_Å": 1.25, "it_and_its_neighbours_Å": "C 0.00 0.00 0.01; N 0.45 0.38 1.14; Ti 0.02 0.04 -2.06; Ti 2.18 0.02 -0.09; Ti -2.23 0.04 -0.17; Ti 0.02 2.24 -0.11"}}, {"site_under_the_outermost_atoms_Å": 2.2, "the_guest_lies": "beside or over the vacancy, rather than in it", "formation_energy_eV": {"rev-vdW-DF2": 8.26, "RPBE": 8.14, "BEEF-vdW": 7.93, "r²SCAN+rVV10": 8.79, "range": "0.86 eV, 10% of their mean size", "signs": "agree"}, "energy_over_that_at_4.2_Å_eV": {"rev-vdW-DF2": -0.07, "RPBE": -0.05, "BEEF-vdW": -0.08, "r²SCAN+rVV10": -0.14, "range": "0.09 eV, of values near zero", "signs": "agree"}, "in_rev-vdW-DF2": {"move_off_the_site_Å": 0.95, "height_over_the_clean_face's_outermost_atoms_Å": -1.6, "nearest_neighbours_Å": {"N": [1.38, 1.43, 1.43], "Ti": [2.35, 2.35]}, "bader_charge_e": 1.05, "largest_move_of_a_film_atom_Å": 0.4, "it_and_its_neighbours_Å": "C 0.00 0.00 -1.60; N -0.48 -0.48 -0.40; N 1.24 -0.49 -2.11; N -0.49 1.24 -2.11; Ti 1.74 -0.51 -0.11; Ti -0.51 1.74 -0.11"}}, {"site_under_the_outermost_atoms_Å": 4.2, "the_guest_lies": "beside or over the vacancy, rather than in it", "formation_energy_eV": {"rev-vdW-DF2": 8.34, "RPBE": 8.18, "BEEF-vdW": 8.02, "r²SCAN+rVV10": 8.94, "range": "0.92 eV, 11% of their mean size", "signs": "agree"}, "in_rev-vdW-DF2": {"move_off_the_site_Å": 0.9, "height_over_the_clean_face's_outermost_atoms_Å": -4.82, "nearest_neighbours_Å": {"N": [1.4, 1.41, 1.41]}, "bader_charge_e": 1.12, "largest_move_of_a_film_atom_Å": 0.4, "it_and_its_neighbours_Å": "C 0.00 0.00 -4.82; N 0.49 0.49 -6.04; N -1.22 0.50 -4.31; N 0.50 -1.22 -4.31"}}], "doubts": ["Some of these results are doubtful; see the notes after them."], "notes_on_the_results": {"doubts": ["The state at 0.2 Å has one of the film's atoms 1.3 Å off its site, so its energy includes that rearrangement.", "The state at 2.2 Å isn't the lowest that was found. A structure with one of the film's atoms moved by over 1.5 Å lies 2.18 eV lower, in rev-vdW-DF2 on the structures' mesh, and such structures weren't sought for themselves.", "The state at 4.2 Å may be a magnet, as its test with spin gave no usable energy."]}, "run_times": ["rev-vdW-DF2 single points on a crystal at several volumes in VASP, 2 runs (2 atoms): 486 to 539 s each on 16 vCPUs (AMD EPYC).", "RPBE single points on a crystal at several volumes in VASP, 2 runs (2 atoms): 38 to 63 s each on 16 vCPUs (AMD EPYC).", "BEEF-vdW single points on a crystal at several volumes in VASP, 2 runs (2 atoms): 399 to 542 s each on 16 vCPUs (AMD EPYC).", "r²SCAN+rVV10 single points on a crystal at several volumes in VASP, 2 runs (2 atoms): 128 to 160 s each on 16 vCPUs (AMD EPYC).", "a search with the learned potential PET-MAD, 4 runs (96 atoms): 50 to 114 s each on 16 vCPUs (AMD EPYC).", "rev-vdW-DF2 relaxation of a slab in VASP, with the learned potential PET-MAD choosing the steps, 8 runs (96 atoms): 1,984 to 4,215 s each on 16 vCPUs (AMD EPYC, Intel Xeon).", "rev-vdW-DF2 single point on a slab in VASP, with Bader's charges by critic2, 4 runs (96 atoms): 913 to 1,526 s each on 16 vCPUs (AMD EPYC, Intel Xeon).", "RPBE, BEEF-vdW and r²SCAN+rVV10 single points on a slab in VASP, 4 runs (96 atoms): 5,581 to 8,142 s each on 16 vCPUs (AMD EPYC, Intel Xeon).", "rev-vdW-DF2 test for spin in VASP, 4 runs (96 atoms): 3,086 to 20,377 s each on 16 vCPUs (AMD EPYC).", "rev-vdW-DF2 relaxation of a molecule, and its single points in four functionals, in VASP, 2 runs (2 to 5 atoms): 132 to 153 s each on 16 vCPUs (AMD EPYC)."]}